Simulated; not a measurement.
{"fragment": "SiClOC(CH3)(CHC(CH3)(O))", "formula": "SiC5H7O2Cl", "face": "CoSi₂(110)", "about": "Part of a network of reactions for the thermal atomic layer deposition of CoSi2 on itself. The slab was cut from the crystal at rev-vdW-DF2's lattice (a = 5.349 Å), and is 7.6 Å thick, with its lowest 60% of atoms held and Co and Si outermost. In rev-vdW-DF2 its surface energy is 16% above that of the lowest face that was tried, (111), at chemical potentials midway between those of the film's equilibria with its two neighbouring solids. In rev-vdW-DF2's tests of this slab with Cl, CO and an adatom, a finer k-mesh than the energies' moved an energy of adsorption by up to 0.03 eV (1.8%), a wider cell (where the site was the same) by 0.02 eV (1.3%), and more held layers by 0.03 eV (1.8%), where the percentages are of those energies' mean size.", "method": "Plane-wave PAW DFT. rev-vdW-DF2 made the structures and vibrations, from starts that learned potentials proposed, and r²SCAN+rVV10, optB88-vdW and RPBE are single points on those structures. optB88-vdW is close kin to rev-vdW-DF2, so their agreement shows little, and RPBE has no dispersion, so it binds large fragments too weakly. A star marks what is adsorbed. Each fragment is alone in its cell on a clean face, where a film that grows is crowded and rough. Energies are electronic, with no zero-point energy unless they say so. The slab is Co30Si60, with its lowest 54 atoms held, in a cell of 1.21 nm² by 25 Å, with a dipole correction. Its k-mesh is 2×2 shifted for structures and 3×3 shifted for energies, which are extrapolated from a Gaussian smearing of 0.2 eV. Each energy had a search for lower electronic states. rev-vdW-DF2's also tested for a magnet, and the other methods have spin only where it found one. Free molecules and solids were relaxed in rev-vdW-DF2 too, in cells and meshes of their own, and each method has one cutoff for them and the slab. Atoms count as bonded within 1.22 times the sum of their covalent radii plus 0.1 Å, and hollows of different stacking aren't told apart. Wavenumbers are with the slab held still, so by the reduced mass the stretch of a bond to one of its atoms is too low, by up to about half where that atom is much the lighter.", "search": "The learned potential PET-MAD relaxed 112 starts, which were made by docking it at random sites. It then tried 96 changes to the lowest. Another learned potential relaxed 144 more starts. DFT relaxed 5 of the proposed structures.", "known_errors": ["Against 9 binding energies of H, O and small molecules on Ru, Rh and Ir, derived from measurements, the mean absolute error was 0.33 eV (29% of the mean size) in rev-vdW-DF2, 0.49 (43%) in r²SCAN+rVV10, 0.33 (29%) in optB88-vdW and 0.29 (25%) in RPBE. In rev-vdW-DF2, all of them were too strong. RPBE's error is mostly that of NH₃ and two alkanes, which it binds too weakly or not at all. In rev-vdW-DF2, 7 differences between them of over 0.2 eV (0.61 on average) were 25% off, and 100% had the right sign. So rev-vdW-DF2 missed our pass mark (0.2 eV and 25%, with differences under 50% off and 85% right in sign). Trends between faces are barely tested. No measured case had a halogen, a precursor or a large ligand, or was on Mo or a compound.", "A random 75 early fragments were searched again, about three times as hard and from another seed. In rev-vdW-DF2 that found a state over 0.1 eV lower (3% of a mean formation energy) in 6 of them, by at most 0.8 eV. The larger ones among them had had about 50 to 65 starts on PET-MAD, where later ones have 112."], "first_starts_that_became_something_else_on_PET-MAD": {"cyclo[C(CH3)CHC(CH3)OSiClO]*": 19, "acac* + SiCl*": 5, "SiOC(CH3)(CHC(CH3)(O))* + Cl*": 4, "CH3CCHC(CH3)O* + SiClO*": 3, "others": 5}, "formation_energy_eV": {"reaction": "5 CH4(g) + 2 H2O(g) + SiH4(g) + HCl(g) → SiClOC(CH3)(CHC(CH3)(O))* + 11 H2(g)", "rev-vdW-DF2": 2.0, "r²SCAN+rVV10": 2.41, "optB88-vdW": 1.85, "RPBE": 4.86, "range": "3.01 eV, 108% of their mean size (0.56 eV without RPBE)", "signs": "agree"}, "in_rev-vdW-DF2": {"bonded": "C to 1 Si; O to 1 Si; C to 1 Co (×2); Si to 1 Co and 1 Si", "bonds_to_the_slab_Å": {"C5–Si(s)": [1.93], "O6–Si(s)": [1.69], "C7–Co(s)": [2.16], "C9–Co(s)": [2.17], "Si15–Co(s)": [2.14], "Si15–Si(s)": [2.7]}, "own_bonds_Å": {"C1–C5": 1.52, "C5–O6": 1.45, "C5–C7": 1.53, "C7–C9": 1.42, "C9–C10": 1.5, "C9–O14": 1.41, "O14–Si15": 1.66, "Si15–Cl16": 2.07}, "bader_charge_e": -1.28, "bader_charges_e": {"C1": 0.03, "C5": -0.1, "O6": -1.29, "C7": -0.14, "C9": 0.38, "C10": 0.05, "O14": -1.34, "Si15": 1.7, "Cl16": -0.73}, "work_function_eV": {"clean": 5.09, "with_it": 4.8}, "d_band_centre_of_the_bonded_atoms_when_clean_eV": -1.17, "largest_move_of_a_slab_atom_Å": 0.27, "poses_and_their_eV_above_it_on_the_structures_mesh": [["C to 1 Si; O to 1 Si; C to 1 Co (×2); Si to 1 Co and 1 Si", 0.0], ["C to 1 Co (×2); O to 1 Si (×2); C to 1 Si; Si to 1 Co and 2 Si", 0.01], ["C to 1 Co (×2); O to 1 Si; C to 1 Si; Si to 1 Co and 2 Si", 0.05], ["C to 1 Si (×3); O to 1 Si; Si to 1 Co and 2 Si", 0.07], ["C to 1 Co; O to 1 Si; C to 1 Si (×2); Si to 1 Co and 2 Si", 0.19]], "structure_Å": "C1 0.00 0.00 2.78; H2 -1.08 -0.20 2.87; H3 0.13 1.07 2.57; H4 0.49 -0.24 3.73; C5 0.63 -0.80 1.65; O6 2.00 -0.37 1.51; C7 0.63 -2.33 1.80; H8 1.66 -2.70 1.82; C9 -0.33 -3.24 2.32; C10 -1.59 -2.94 3.09; H11 -2.30 -3.76 2.97; H12 -2.07 -2.02 2.74; H13 -1.34 -2.84 4.16; O14 0.23 -4.43 2.83; Si15 0.79 -5.81 2.10; Cl16 1.82 -6.65 3.68; Si(s) -0.18 -0.78 -0.10; Si(s) 2.59 0.12 0.00; Co(s) -0.54 -3.13 0.17; Co(s) 0.60 -6.56 0.10; Si(s) 1.35 -4.40 -0.13"}, "run_times": ["a search for a fragment's poses with the learned potential PET-MAD (106 atoms): 1,701 s on 16 vCPUs (Intel Xeon).", "relaxations with a learned potential, and not DFT (106 atoms): 22 s on one shared H100.", "rev-vdW-DF2 relaxation of a slab, 6 runs (90 to 106 atoms): 25 to 559 s each on 16 vCPUs (AMD EPYC, Intel Xeon).", "rev-vdW-DF2 single point on a slab, with a search for lower electronic states, 4 runs (90 to 106 atoms): 59 to 470 s each on 16 vCPUs (AMD EPYC, Intel Xeon).", "r²SCAN+rVV10 single point on a slab, with a search for lower electronic states, 2 runs (90 to 106 atoms): 132 to 354 s each on 16 vCPUs (AMD EPYC, Intel Xeon).", "optB88-vdW single point on a slab, with a search for lower electronic states, 2 runs (90 to 106 atoms): 81 to 154 s each on 16 vCPUs (AMD EPYC, Intel Xeon).", "RPBE single point on a slab, with a search for lower electronic states, 2 runs (90 to 106 atoms): 38 to 50 s each on 16 vCPUs (AMD EPYC, Intel Xeon).", "rev-vdW-DF2 force constants of an adsorbate by finite differences in the DFT code, 3 runs (106 atoms): 595 to 884 s each on 16 vCPUs (AMD EPYC, Intel Xeon)."]}